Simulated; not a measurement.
{"formula": "Zr5TaSb2", "space_group": "I4/mcm", "property": "Mössbauer parameters", "of": {"nucleus": "121Sb"}, "method": {"name": "r²SCAN", "program": "dft", "known_error": "In our tests its isomer shifts missed 16 measured ones by 0.5 mm/s on average, and its quadrupole couplings missed 83 measured ones of various elements, three of them Sb's, by 10% in the median."}, "notes": ["The parameters are for atoms at rest. Velocities are for the γ ray of 37.13 keV. The coupling is eQVzz, for the ground level's tabulated quadrupole moment Q of −543 mb (Stone, IAEA, INDC(NDS)-0833, 2021).", "The isomer shift is against InSb, from the density at the nucleus by a straight line that is fitted to the measured shifts of 16 sites. In our tests that line put InSb itself at +0.47 mm/s, and not at zero. How well it ranks similar crystals hasn't been tested.", "Spin–orbit coupling is left out, which can move the gradients at and beside Ta and Sb. In our tests it moved some heavy elements' by next to nothing, and Bi's in Bi₂Se₃ by over half.", "Where the asymmetry is near 1, the signs and Vzz's axis say little."], "values": {"sites": {"Sb": {"isomer_shift_mm_per_s": 1.98, "quadrupole_coupling_mm_per_s": -5.71, "Vzz_1e21_V_per_m2": 13.0, "asymmetry": 0.97, "Vzz_axis": "along c"}}}, "structure": {"cell": {"a": 11.246, "c": 5.653}, "sites": [["Zr", "4b", 0, 0.5, 0.25], ["Zr", "16k", 0.0775, 0.214, 0], ["Ta", "4a", 0, 0, 0.25], ["Sb", "8h", 0.1613, 0.6613, 0]], "relaxed_in": "r²SCAN", "starting_structure": "a calculated one, made by putting other elements into a structure from the Materials Project or the Crystallography Open Database and relaxing it with the learned potential PET-OMat"}, "ground_state": {"method": "r²SCAN", "program": "dft", "energy_above_hull_meV_per_atom": 34, "magnetic_order": "none"}, "notes_on_the_results": {"notes": ["By Löwdin's projections, Sb's valence shell holds 1.50 s and 3.78 p electrons, of which the p orbital along the axis of Vzz holds 1.23 electrons, and the two across it 1.28 each on average. These counts move charge from anions to cations, so they compare only between sites with like neighbours, and to about 0.03 electron. In our tests an imbalance of under 0.2 electron followed the gradient poorly. In a few test crystals an s electron was worth about −19 mm/s of shift, and a p electron +1."]}, "run_times": {"this_property": ["r²SCAN single point with electric field gradients, 2 runs (16 atoms): 12 s (320 k-points) and 16 s (648 k-points) on 16 vCPUs (AMD EPYC).", "r²SCAN single point (16 atoms, 320 k-points): 15 s on 16 vCPUs (AMD EPYC).", "Together these used 11 vCPU-minutes."]}}